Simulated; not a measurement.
{"formula": "RaSr3F8", "space_group": "Pm-3m", "property": "band gap", "method": {"name": "HSE06, without phonons or spin–orbit coupling, but for the values that name the coupling", "program": "dft"}, "notes": ["The change that spin–orbit coupling makes to the gap is from HSE06 made self-consistent with it.", "The remaining notes are on the crystal's structure and ground state.", "Nearly all the compounds of Ra from which the hull is built are copies of like elements' compounds, so a missing competing phase is likelier than usual."], "structure": {"cell": {"a": 5.947}, "sites": [["Ra", "1a", 0, 0, 0], ["Sr", "3c", 0, 0.5, 0.5], ["F", "8g", 0.2607, 0.2607, 0.2607]], "relaxed_in": "r²SCAN", "starting_structure": "a guess, made by putting other elements into another crystal's structure, with its cell estimated from like compounds, by learned potentials and a fit to DFT's volumes"}, "values": {"band_gap_eV": 8.09, "gap_type": "indirect", "valence_top_at": "M", "conduction_bottom_at": "Γ", "least_direct_gap_eV": 8.54, "least_direct_gap_at": "Γ", "band_gap_with_spin_orbit_eV": 7.89, "least_direct_gap_with_spin_orbit_eV": 8.27}, "ground_state": {"method": "r²SCAN", "program": "dft", "energy_above_hull_meV_per_atom": 29, "band_gap_eV": 6.75, "band_gap_with_spin_orbit_eV": 6.6, "magnetic_order": "none"}, "notes_on_the_results": {"on_the_method": {"known_error": "In our tests on 19 halides to which it gave over 6 eV, HSE06 was 2 eV narrower than the measured gap on average."}}, "run_times": {"this_property": ["HSE06 single point (12 atoms, 32 k-points): 12 s on 16 vCPUs (Intel Xeon).", "HSE06 single point with band energies (12 atoms, 3×3×3 k-mesh, bands at 1 k-point): 6 s on 16 vCPUs (AMD EPYC).", "HSE06+SOC single point with band energies (12 atoms, 3×3×3 k-mesh, bands at 1 k-point): 2.2 min on 32 vCPUs (Intel Xeon).", "Together these used 75 vCPU-minutes."]}}